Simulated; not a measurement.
{"formula": "Mn2Pt5Zn", "space_group": "Pbam", "property": "magnetocrystalline anisotropy and orbital moments", "method": {"name": "r²SCAN with spin–orbit coupling, in the projected form, by second variation, summed by tetrahedra, without the spins' canting", "program": "dft", "known_error": "On 20 ferromagnetic metals in our tests, given their measured structures and orders, it had the measured easy direction for 16 and the anisotropy constant within a factor of two for 10, but another order can reverse its sign. r²SCAN has no unique form for spins that can tilt. On 60 random magnets with small cells, in the DFT code but with smearing, older PAW data and coarser k-meshes, the spin–orbit part in its multicollinear form, which we trust less, differed from the projected form's by a median of 21%, and had the other sign for 6."}, "notes": ["The anisotropy field is 2K/M, the magnetic hardness is √(K/μ₀M²), and the bound on the energy product is for a coercivity as large as that field.", "With so heavy an element, second variation can be a third off a self-consistent result.", "The anisotropy is for 0 K, and includes the dipolar energy. We haven't tested the orbital moments against measurements.", "An element's sites are numbered as they come in the structure.", "The remaining notes are on the crystal's structure and ground state.", "r²SCAN can give a metal moments that are too large, or that the real one lacks, and can choose the wrong order."], "structure": {"cell": {"a": 5.476, "b": 10.893, "c": 3.951}, "sites": [["Mn", "4g", 0.2208, 0.1316, 0], ["Pt", "2b", 0, 0, 0.5], ["Pt", "4g", 0.2233, 0.384, 0], ["Pt", "4h", 0.031, 0.745, 0.5], ["Zn", "2d", 0, 0.5, 0.5]], "relaxed_in": "r²SCAN", "starting_structure": "a calculated one from the Alexandria database"}, "values": {"anisotropy_constant_MJ_per_m3": 0.79, "anisotropy_energy_meV_per_magnetic_atom": 0.29, "easy_axis": "a", "hard_axis": "c", "direction_is_clear_of_the_k_point_error": true, "anisotropy_field_T": 2.2, "magnetic_hardness_parameter": 1.13, "bound_on_the_energy_product_kJ_per_m3": 154, "spin_magnetisation_T": 0.88, "orbital_moments_μB": {"spins along a": {"Mn": 0.026, "Pt1": -0.009, "Pt2": 0.014, "Pt3": 0.025}, "spins along b": {"Mn": 0.025, "Pt1": 0.01, "Pt2": 0.023, "Pt3": 0.011}}}, "ground_state": {"method": "r²SCAN", "program": "dft", "energy_above_hull_meV_per_atom": 4, "magnetic_order": "ferromagnetic"}, "notes_on_the_results": {"notes": ["Spin–orbit coupling is added to the collinear state by second variation. In r²SCAN the spin moments within atomic spheres are Mn 4.05, Pt1 0.13, Pt2 0.17, Pt3 0.18, Zn −0.04 μB.", "The easiest direction is a. Spins along b cost 0.289 meV per magnetic atom more, and along c, the hardest, 0.445. The barrier between the first two is K = 0.79 MJ/m³, to within about 0.09 from the k-points and how they are summed.", "In meV per magnetic atom, the energy along b less that along a is made of +0.309 from spin–orbit coupling in second variation with smearing, −0.020 from removing the smearing and +0.000 from the dipolar fields between the atoms (without a sample's shape). Half the change in each element's spin–orbit energy is Mn +0.051, Pt +0.401, Zn +0.002. That splits what two elements cause together equally between them, and would add up to the first part if second order were exact. Here the shares add up to +0.455, which is far from it, so they are at best a rough guide to which element causes the anisotropy.", "Orbital moments are means over a site's atoms, projected on orthogonalised (Löwdin) atomic orbitals, in second variation, and positive where parallel to the atom's spin.", "The dipolar part is summed over the spin density of the run without spin–orbit coupling. It leaves out each atom's field on itself, taking an atom to be all the points that lie nearest to it.", "In its projected form, r²SCAN sees the spin density only along the direction that is being tested, so a tilt of the spins away from that direction has no exchange field. Symmetry lets the spins cant when they lie along some of these directions. The projected form leaves out the energy of that canting, which can exceed the whole anisotropy, and reverse its sign.", "The finest k-mesh has 5,832 points. The directions' energies are summed on it by tetrahedra, which have no smearing but converge more slowly with the k-mesh. The density, the spin and orbital moments and the elements' shares have a Gaussian smearing of 0.1 eV. The PAW data and the cutoff, of 627 eV, are the defaults of the DFT code."]}, "run_times": {"this_property": ["r²SCAN single point (16 atoms, 216 k-points, spin-polarised): 80 s on 8 vCPUs (Intel Xeon).", "NumPy and SciPy, dipolar sum over the spin density: 9 s on 8 vCPUs (Intel Xeon).", "r²SCAN single point with force-theorem magnetic anisotropy, continued from the converged state, 2 runs (16 atoms, 216 k-points, spin-polarised): 8.9 min (1,728-point k-mesh for the non-self-consistent bands) and 25 min (5,832-point k-mesh for the non-self-consistent bands) on 8 vCPUs (Intel Xeon).", "Together these used 4.7 vCPU-hours."]}}